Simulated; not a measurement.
{"formula": "Zn2P2S6", "space_group": "C2/m", "property": "relaxed structure and ground state", "method": {"name": "optB88-vdW", "program": "VASP 6.6.1", "in_general": "The crystal is relaxed with density functional theory in VASP, a plane-wave PAW code, using optB88-vdW, a nonlocal van der Waals functional, with spin. DFT starts from a learned potential's guess (PET-MAD or PET-OMat) where that lies near the starting structure, and from the starting structure too where the guess goes far. A few collinear magnetic orders are tried wherever a moment survives, and the relaxation keeps the starting symmetry unless such an order lowers it. All this is at 0 K, for perfectly ordered crystals, without zero-point energy, spin–orbit coupling or a Hubbard U. VASP gives the energies, forces and stresses, and our own optimiser moves the atoms and the cell, with the stress corrected for the finite cutoff."}, "notes": ["Its formula, as written here, counts as 2 formula units."], "structure": {"cell": {"a": 6.006, "b": 10.398, "c": 6.787, "beta": 107.1}, "sites": [["Zn", "4g", 0, 0.1677, 0], ["P", "4i", 0.443, 0, 0.8287], ["S", "4i", 0.2507, 0, 0.2482], ["S", "8j", 0.2483, 0.3343, 0.2504]], "relaxed_in": "optB88-vdW", "starting_structure": "a calculated one from the Materials Project", "before_relaxation": {"space_group": "C2/m", "cell": {"a": 6.011, "b": 10.41, "c": 7.493, "beta": 105.37}, "sites": [["Zn", "4g", 0, 0.167, 0], ["P", "4i", 0.4493, 0, 0.847], ["S", "4i", 0.245, 0, 0.2236], ["S", "8j", 0.2384, 0.3355, 0.2238]]}}, "values": {"volume_Å3_per_atom": 20.25, "density_g_per_cm3": 3.16, "formation_energy_eV_per_atom": -0.452, "band_gap_eV": 1.85, "least_direct_gap_eV": 2.3, "magnetic_order": "none"}, "notes_on_the_results": {"notes": ["Relaxed Zn₂P₂S₆ (its formula unit is taken as ZnPS₃): space group C2/m, 10 atoms in the primitive cell, 20.25 Å³ per atom, 3.16 g/cm³", "Neighbours: Zn has 6 S (2 at 2.57, 2 at 2.58 and 2 at 2.59 Å) [ZnS₆ octahedron, angles 85 to 96°]. P has 3 S at 2.05 Å and 1 P at 2.22 Å. S1 has 1 P at 2.05 Å and 2 Zn at 2.58 Å. S2 has 1 P at 2.05 Å and 2 Zn at 2.57 and 2.59 Å. The shortest Zn–Zn distance is 3.46 Å.", "The strongest bonds, judged by their lengths, form layers, and the shortest contact between those is P–S at 3.77 Å.", "Formation energy: −0.452 eV per atom, from hcp Zn (space group P6_3/mmc), black P (space group Cmce; measured enthalpies usually start from red P or else from white P, which lies higher) and orthorhombic S₈ (space group Fddd).", "Magnetism: no moments survive from a start with parallel spins.", "Band gap (optB88-vdW): 1.85 eV, indirect, from a point near k = (0.32, 0.98, −0.38) to Γ. The least direct gap is 2.30 eV, at Γ. Here k is in the reciprocal axes of the conventional cell."]}, "run_times": {"this_calculation": ["VASP, optB88-vdW single point (10 atoms, 3×3×3 k-mesh, spin-polarised, light settings): 36 s on 16 vCPUs (Intel Xeon).", "The learned potential PET-OMat, finite-difference Hessian to precondition DFT's relaxation, 2 runs (10 atoms): 8 to 9 s each on 4 vCPUs (AMD EPYC).", "VASP, optB88-vdW relaxation, 2 runs (10 atoms): 1.9 min (3×3×3 k-mesh, 5 steps) and 2.3 min (100 k-points, 3 steps) on 16 vCPUs (Intel Xeon).", "VASP, optB88-vdW single point with band energies (10 atoms, 48 k-points, bands at 165 k-points): 2.1 min on 16 vCPUs (Intel Xeon).", "Together these used 1.9 vCPU-hours."]}}